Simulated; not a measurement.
{"material": "amorphous SiO₂/largely crystalline HfO₂ with an oxide layer of 50% Ba and 50% Y, at 3.6×10¹⁴ cations/cm²", "family": "thinner and thicker dipole layers between amorphous silica and largely crystalline hafnia", "design": {"dopant": "Y", "codopant": "Ba", "share": 50, "cations": 4}, "added_cations_1e14_per_cm2": {"Ba": 1.81, "Y": 1.81}, "method": "Learned potentials made this structure. NEP89 quenched the two films, and PET-MAD relaxed them, and then, with every mass set to 25 u, melted the middle of the stack at 5000 K, held it at 3200 K for 4.5 ps, cooled it to 1400 K in 9 ps and then to 100 K, and relaxed it. r²SCAN at 500 eV (PAW, Γ point, dipole correction) then relaxed it for up to 12 steps, towards 0.12 eV/Å. Atoms tagged 0 stayed where the potentials put them, and those tagged 2 moved as one body. The undoped stacks' and crystalline oxides' values were calculated beforehand in the DFT code, with the same PAW files. A threshold shift is the vacuum step of a blank, which is the same stack with a layer of HfO₂, less this stack's. The blank's layer has as many cations as this one. What HSE06 adds to the blank is taken from a blank with eight. No cell was tested for whether bonds still join the silica to the hafnia.", "check_against_measurements": "At this dose the method failed its check. With La, Al and Y, mean shifts from the blank were 0.165 V off, where predicting no shift gives 0.166, though the three came out in the measured order. From the stack with no layer, which wasn't the check's zero, they were 0.05 V off. The measured values were interpolated or scaled from other doses, and the other elements and quantities are unchecked at this one. No measured shift was compared for Ba. Measured with Y alone, in other stacks: −0.14 V for 0.1 nm of its oxide, and −0.22 V for 0.7 nm (Zheng et al., IEEE Transactions on Electron Devices, 2022).", "limits": "There is no silicon channel, gate metal or fixed charge, and the layer was put at the interface by hand. The potentials have no explicit long-range electrostatics. PET-MAD's energies favour large dipoles more than r²SCAN's do, so it probably exaggerates differences between layers. The slab's free faces can set its gap. The melt's height is fixed by an assumed volume for each oxide, which the added thickness mostly repeats.", "note": "This is one small glass. Its step scatters from glass to glass by 0.6 to 1.2 V, depending on the layer, so only the mean of many is a prediction. A state's shares are as the DFT code divides it among the atoms, and another division would give other shares.", "zero_of_the_shifts": "The blank only adds HfO₂ to HfO₂, which should shift nothing, yet its vacuum step lies 0.21 ± 0.05 V from that of the stack with no layer, for an unknown cause. So the zero of these shifts is unsure by about that much, and those from the blank were mostly more negative than the measured ones.", "threshold_shift_of_all_cells_V": {"mean": -0.535, "standard_error": 0.074, "cells": 128, "mean_from_the_stack_with_no_layer": -0.322}, "r2SCAN": {"vacuum_step_hafnia_less_silica_eV": -1.415, "slab_gap_eV": 4.074, "highest_filled_state_shares": {"Si": 0.01, "O": 0.93, "Hf": 0.05, "Ba": 0.0, "Y": 0.01}, "lowest_empty_state_shares": {"Si": 0.0, "O": 0.39, "Hf": 0.61, "Ba": 0.0, "Y": 0.0}, "threshold_shift_V": 0.403, "largest_force_left_eV_per_angstrom": 1.123, "dopants": {"Ba": {"effective_coordination_number": 5.0, "oxygen_bond_angstrom": 2.754, "share_of_its_oxygens_on_Si": 0.58, "share_of_its_oxygens_on_Hf": 0.5}, "Y": {"effective_coordination_number": 4.71, "oxygen_bond_angstrom": 2.243, "share_of_its_oxygens_on_Si": 0.45, "share_of_its_oxygens_on_Hf": 0.55}}, "Si_O_Si_bridges": 45, "oxygens_on_one_Si": 6, "O_O_bonds": 0}, "structure_from_the_learned_potentials": {"cell_angstrom": [10.5, 10.5, 28.0], "elements": "Si O Si Si Si O O O O Si O O Si O O O O O Si O O Si O O Si Si O Si O Si O O O O Si O O Si O Si O O O Si Si O Si Si Si O Si O O O Si O O O O O O O O Si O O O O O Si O O Hf O Hf O O O O O O Hf O O O Hf Hf O Hf O O Hf Hf Hf O O Hf O Hf O O Hf Hf Hf O Hf O O O Hf O O Hf Hf Hf O O O O O O Hf O O Hf O O O O O O O O O O Hf O O Hf Hf O O O O Ba O Y O O O Y O Ba", "tags": "000010011100010000011100110110011101101110000110110000111001101111001000221212122212212122222111211121122122221122122121122111222221111112111111111111111", "positions_angstrom": [[8.664, 9.329, 6.269], [10.185, 8.838, 6.208], [7.684, 6.596, 6.122], [7.259, 2.282, 8.548], [7.323, 7.87, 13.705], [2.057, 10.131, 6.19], [5.978, 1.662, 7.754], [2.577, 5.562, 11.184], [4.322, 7.265, 11.976], [2.809, 2.372, 9.088], [9.453, 3.037, 5.275], [3.985, 9.291, 7.665], [4.941, 5.082, 6.295], [10.352, 0.258, 9.735], [10.035, 4.465, 7.524], [1.264, 8.725, 8.254], [8.048, 9.364, 7.789], [1.68, 3.224, 8.321], [7.469, 8.053, 8.588], [3.762, 9.703, 12.716], [3.582, 7.279, 9.445], [2.098, 9.712, 12.376], [6.226, 5.941, 5.779], [8.746, 0.332, 5.658], [5.264, 4.359, 9.192], [3.874, 6.348, 10.743], [8.416, 2.32, 7.432], [9.123, 0.899, 10.708], [4.174, 3.194, 9.311], [5.539, 1.998, 6.208], [4.389, 0.881, 5.938], [0.276, 5.467, 12.617], [10.268, 8.238, 10.478], [7.824, 1.378, 9.761], [3.386, 0.126, 6.979], [2.448, 1.781, 10.514], [0.48, 4.764, 10.009], [2.026, 5.938, 6.142], [8.633, 7.75, 12.677], [4.873, 8.778, 11.936], [6.752, 3.697, 9.196], [6.88, 1.986, 5.286], [7.811, 8.13, 5.521], [4.512, 8.522, 8.966], [0.859, 4.606, 8.438], [9.295, 2.039, 11.802], [2.59, 2.058, 12.086], [1.22, 8.806, 6.632], [1.182, 4.816, 11.49], [5.115, 5.31, 10.487], [9.922, 4.499, 5.895], [8.8, 5.603, 5.5], [1.813, 5.718, 7.743], [5.887, 7.891, 8.448], [8.846, 8.481, 11.238], [1.66, 3.403, 12.215], [6.223, 8.748, 12.811], [4.932, 5.23, 7.899], [3.539, 5.602, 5.677], [1.987, 9.506, 10.744], [1.781, 0.784, 12.784], [0.9, 5.006, 5.379], [4.921, 9.303, 10.379], [0.722, 9.339, 9.723], [8.578, 10.052, 11.472], [7.768, 7.93, 10.156], [4.967, 3.49, 5.984], [1.839, 7.519, 5.889], [5.711, 10.482, 16.825], [8.409, 1.913, 5.861], [7.998, 6.759, 7.736], [3.024, 1.074, 8.223], [6.188, 5.306, 21.199], [7.3, 3.556, 20.909], [4.806, 10.442, 18.61], [10.021, 0.054, 20.711], [6.002, 5.27, 19.147], [7.63, 1.807, 22.723], [8.322, 0.381, 17.131], [4.822, 1.803, 22.675], [10.02, 3.549, 20.707], [3.524, 0.053, 22.298], [5.736, 3.482, 16.817], [2.052, 0.052, 20.906], [7.301, 0.058, 20.909], [2.162, 9.077, 17.243], [0.936, 1.803, 21.188], [6.184, 1.516, 14.703], [0.938, 8.803, 21.19], [2.38, 8.804, 22.72], [2.379, 1.806, 22.714], [8.776, 3.553, 22.296], [0.938, 5.302, 21.189], [9.732, 3.709, 18.576], [8.194, 2.749, 18.088], [8.854, 8.579, 18.106], [6.189, 8.807, 21.197], [3.046, 9.423, 15.608], [10.139, 7.063, 18.527], [0.783, 5.331, 19.036], [4.772, 0.056, 20.715], [5.171, 7.026, 18.49], [1.976, 5.164, 17.163], [8.775, 0.056, 22.298], [7.632, 5.304, 22.725], [1.766, 1.856, 17.265], [10.074, 1.804, 22.667], [4.822, 5.305, 22.673], [2.05, 7.053, 20.907], [6.186, 1.806, 21.198], [8.057, 3.619, 15.367], [2.979, 0.455, 18.069], [3.524, 7.052, 22.299], [3.522, 3.553, 22.298], [9.834, 10.463, 18.479], [10.019, 7.052, 20.707], [4.822, 8.803, 22.67], [6.182, 8.884, 19.02], [2.379, 5.303, 22.719], [0.492, 3.543, 16.985], [5.582, 1.81, 19.036], [8.778, 7.054, 22.298], [7.632, 8.81, 22.724], [0.362, 1.787, 18.997], [4.834, 3.705, 18.512], [1.821, 5.29, 15.25], [4.771, 7.054, 20.714], [10.074, 5.302, 22.664], [4.771, 3.554, 20.715], [2.051, 3.555, 20.902], [10.074, 8.799, 22.666], [0.634, 0.038, 16.989], [0.703, 8.892, 19.077], [8.902, 5.536, 17.912], [2.436, 1.896, 15.46], [7.253, 9.12, 16.893], [1.157, 7.189, 17.116], [7.3, 7.057, 20.914], [7.096, 2.114, 16.407], [7.781, 5.59, 15.929], [3.83, 5.71, 17.775], [7.643, 8.804, 14.994], [9.415, 6.322, 15.355], [6.55, 7.097, 16.999], [6.691, 2.723, 12.611], [2.918, 3.362, 18.001], [4.076, 0.686, 14.684], [1.293, 8.647, 13.206], [3.755, 8.521, 18.341], [6.911, 6.394, 14.233], [0.658, 6.846, 14.238], [4.037, 2.115, 12.756], [0.106, 3.163, 14.295]]}, "structure_after_r2SCAN": {"cell_angstrom": [10.5, 10.5, 28.0], "elements": "Si O Si Si Si O O O O Si O O Si O O O O O Si O O Si O O Si Si O Si O Si O O O O Si O O Si O Si O O O Si Si O Si Si Si O Si O O O Si O O O O O O O O Si O O O O O Si O O Hf O Hf O O O O O O Hf O O O Hf Hf O Hf O O Hf Hf Hf O O Hf O Hf O O Hf Hf Hf O Hf O O O Hf O O Hf Hf Hf O O O O O O Hf O O Hf O O O O O O O O O O Hf O O Hf Hf O O O O Ba O Y O O O Y O Ba", "tags": "000010011100010000011100110110011101101110000110110000111001101111001000221212122212212122222111211121122122221122122121122111222221111112111111111111111", "positions_angstrom": [[8.664, 9.329, 6.269], [10.185, 8.838, 6.208], [7.684, 6.596, 6.122], [7.259, 2.282, 8.548], [7.37, 8.156, 13.558], [2.057, 10.131, 6.19], [5.978, 1.662, 7.754], [2.43, 5.802, 11.315], [4.427, 7.324, 11.922], [2.8, 2.378, 9.066], [9.453, 3.037, 5.275], [3.985, 9.291, 7.665], [4.941, 5.082, 6.295], [10.335, 0.273, 9.597], [10.035, 4.465, 7.524], [1.264, 8.725, 8.254], [8.048, 9.364, 7.789], [1.68, 3.224, 8.321], [7.469, 8.053, 8.588], [3.751, 9.809, 12.611], [3.554, 7.302, 9.44], [2.098, 9.914, 12.332], [6.226, 5.941, 5.779], [8.746, 0.332, 5.658], [5.24, 4.333, 9.177], [3.782, 6.403, 10.762], [8.416, 2.32, 7.432], [9.14, 0.946, 10.597], [4.184, 3.153, 9.266], [5.539, 1.998, 6.208], [4.389, 0.881, 5.938], [0.004, 5.567, 12.556], [10.326, 8.264, 10.424], [7.815, 1.372, 9.73], [3.386, 0.126, 6.979], [2.334, 1.891, 10.487], [0.48, 4.851, 9.984], [2.026, 5.938, 6.142], [8.693, 7.865, 12.605], [4.856, 8.888, 11.862], [6.754, 3.73, 9.169], [6.88, 1.986, 5.286], [7.811, 8.13, 5.521], [4.512, 8.522, 8.966], [0.859, 4.606, 8.438], [9.492, 2.081, 11.631], [2.563, 2.306, 12.012], [1.22, 8.806, 6.632], [1.041, 4.974, 11.516], [4.964, 5.268, 10.495], [9.922, 4.499, 5.895], [8.8, 5.603, 5.5], [1.813, 5.718, 7.743], [5.887, 7.891, 8.448], [8.914, 8.553, 11.145], [1.57, 3.578, 12.206], [6.244, 8.896, 12.646], [4.932, 5.23, 7.899], [3.539, 5.602, 5.677], [1.987, 9.653, 10.703], [1.868, 0.996, 12.761], [0.9, 5.006, 5.379], [4.899, 9.377, 10.308], [0.745, 9.398, 9.679], [8.656, 10.11, 11.404], [7.798, 7.934, 10.145], [4.967, 3.49, 5.984], [1.839, 7.519, 5.889], [5.608, 11.022, 16.32], [8.409, 1.913, 5.861], [7.998, 6.759, 7.736], [3.024, 1.074, 8.223], [6.206, 6.155, 20.694], [7.318, 4.405, 20.403], [4.749, 11.2, 18.111], [10.039, 0.903, 20.206], [5.982, 6.164, 18.703], [7.648, 2.656, 22.217], [8.272, 1.079, 16.429], [4.84, 2.652, 22.169], [10.038, 4.398, 20.202], [3.542, 0.902, 21.792], [6.122, 4.727, 16.562], [2.07, 0.902, 20.4], [7.319, 0.907, 20.404], [2.046, 9.873, 16.879], [0.954, 2.652, 20.683], [6.019, 2.513, 14.682], [0.956, 9.652, 20.685], [2.398, 9.653, 22.215], [2.397, 2.655, 22.208], [8.794, 4.402, 21.79], [0.956, 6.151, 20.684], [9.797, 4.369, 18.138], [8.508, 2.868, 18.065], [8.802, 9.446, 17.722], [6.207, 9.656, 20.692], [2.947, 10.035, 15.229], [10.013, 7.792, 17.85], [0.741, 6.118, 18.513], [4.79, 0.905, 20.209], [5.078, 7.88, 18.076], [1.982, 5.946, 16.727], [8.793, 0.905, 21.792], [7.65, 6.154, 22.22], [1.791, 2.665, 16.74], [10.092, 2.653, 22.162], [4.84, 6.154, 22.168], [2.068, 7.902, 20.402], [6.204, 2.656, 20.693], [8.298, 4.208, 15.438], [2.974, 1.263, 17.558], [3.542, 7.902, 21.794], [3.54, 4.402, 21.792], [9.729, 11.391, 17.999], [10.037, 7.901, 20.202], [4.84, 9.652, 22.165], [6.163, 9.702, 18.541], [2.397, 6.152, 22.214], [0.51, 4.319, 16.516], [5.647, 2.642, 18.226], [8.796, 7.903, 21.793], [7.65, 9.659, 22.219], [0.577, 2.609, 18.566], [4.836, 4.631, 18.051], [1.921, 6.101, 14.846], [4.789, 7.903, 20.209], [10.092, 6.151, 22.158], [4.789, 4.403, 20.21], [2.069, 4.404, 20.397], [10.092, 9.648, 22.161], [0.538, 0.924, 16.488], [0.63, 9.737, 18.566], [8.666, 6.061, 17.923], [2.46, 2.509, 14.947], [7.241, 9.803, 16.475], [1.202, 7.972, 16.711], [7.318, 7.906, 20.409], [7.088, 2.843, 16.374], [7.675, 6.132, 16.055], [3.82, 6.495, 17.39], [7.74, 9.27, 14.642], [9.399, 7.3, 15.872], [6.494, 7.826, 16.637], [6.293, 4.305, 12.993], [3.013, 4.139, 17.358], [4.108, 1.19, 14.441], [1.15, 8.935, 13.12], [3.667, 9.362, 17.983], [7.022, 6.673, 14.129], [0.308, 7.193, 14.013], [4.069, 2.498, 12.51], [-0.225, 2.707, 13.938]]}, "run_times": ["melt and quench of 2 cells with the learned potential PET-MAD, 64 runs (153 atoms): 1,870 to 5,090 s each on 4 vCPUs (AMD EPYC, Intel Xeon).", "r²SCAN relaxation, 128 runs (153 atoms): 103 to 1,250 s each on 16 vCPUs (AMD EPYC, Intel Xeon).", "HSE06 single point, 4 runs (153 atoms): 381 to 768 s each on 16 vCPUs (AMD EPYC, Intel Xeon)."]}